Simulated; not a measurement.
{"formula": "Pd4ZnAl", "space_group": "Pnma", "property": "electric field gradients and quadrupole couplings", "method": {"name": "r²SCAN", "program": "our DFT code", "known_error": "In our tests on 74 crystals, 83 quadrupole couplings of various elements lay typically 10% from the measured ones, and within 25% four times in five, though small ones can be far off."}, "notes": ["The gradients are for atoms at rest. Vzz is the tensor's principal value of largest size. A coupling is the size of eQVzz/h, for the isotope's tabulated quadrupole moment Q (Stone, IAEA, INDC(NDS)-0833, 2021). A site's number counts its element's sites in the structure's order."], "caution": "Some of these results are doubtful; see the notes after them.", "values": {"sites": {"Pd1": {"Vzz_1e21_V_per_m2": 3.31, "asymmetry": 0.38, "isotope": "105Pd", "quadrupole_coupling_size_MHz": 52.8, "highest_NQR_line_MHz": 15.4}, "Pd2": {"Vzz_1e21_V_per_m2": 4.65, "asymmetry": 0.27, "isotope": "105Pd", "quadrupole_coupling_size_MHz": 74.2, "highest_NQR_line_MHz": 21.9}, "Pd3": {"Vzz_1e21_V_per_m2": -4.9, "asymmetry": 0.78, "isotope": "105Pd", "quadrupole_coupling_size_MHz": 78.2, "highest_NQR_line_MHz": 21.4}, "Pd4": {"Vzz_1e21_V_per_m2": 3.26, "asymmetry": 0.74, "isotope": "105Pd", "quadrupole_coupling_size_MHz": 52.0, "highest_NQR_line_MHz": 14.3}, "Zn": {"Vzz_1e21_V_per_m2": 3.59, "asymmetry": 0.36, "isotope": "67Zn", "quadrupole_coupling_size_MHz": 10.6, "highest_NQR_line_MHz": 3.1}, "Al": {"Vzz_1e21_V_per_m2": 1.26, "asymmetry": 0.55, "Vzz_axis": "along b", "isotope": "27Al", "quadrupole_coupling_size_MHz": 4.48, "highest_NQR_line_MHz": 1.28}}}, "structure": {"cell": {"a": 7.084, "b": 2.884, "c": 16.937}, "sites": [["Pd", "4c", 0.0204, 0.25, 0.2116], ["Pd", "4c", 0.0352, 0.25, 0.9281], ["Pd", "4c", 0.1072, 0.25, 0.4376], ["Pd", "4c", 0.1561, 0.25, 0.6627], ["Zn", "4c", 0.2869, 0.25, 0.8121], ["Al", "4c", 0.2505, 0.25, 0.0483]], "relaxed_in": "r²SCAN", "starting_structure": "a calculated one from the Alexandria database"}, "ground_state": {"method": "r²SCAN", "program": "our DFT code", "energy_above_hull_meV_per_atom": 37, "magnetic_order": "none"}, "notes_on_the_results": {"notes": ["By Löwdin's projections, Al's p orbital along the axis of Vzz holds 0.66 electrons, and the two across it 0.76 each on average. These counts move charge from anions to cations, so they compare only between sites with like neighbours, and to about 0.03 electron. In our tests an imbalance of under 0.2 electron followed the gradient poorly.", "The gradient at Pd1, Pd2, Pd3 and Pd4 is what is left of large parts that cancel. In our repeats of gradients over 0.3 × 10²¹ V/m² that passed our other checks, our DFT code's and VASP's sizes differed by over a quarter at 3 of 36 sites of Pd and 12 of 55 of Pt.", "At Pd1, Pd2, Pd3, Pd4 and Zn, a coarser mesh of k-points may change the gradient by up to a quarter, or by 0.04 × 10²¹ V/m² where it is small."]}, "run_times": {"this_property": ["Our DFT code, r²SCAN single point with electric field gradients, 2 runs (24 atoms): 40 s (240 k-points) and 71 s (546 k-points) on 16 vCPUs (Intel Xeon).", "Our DFT code, r²SCAN single point (24 atoms, 240 k-points): 66 s on 16 vCPUs (Intel Xeon).", "Together these used 47 vCPU-minutes."]}}